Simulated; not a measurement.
{"molecule": "Mo(OH)4", "what": "The cross section and rate for the ionisation of tetrahydroxomolybdenum by electrons, with its polarisability, in the gas", "formula": "H4MoO4", "ligands": {"OH": "hydroxo"}, "about": "Each species is calculated as one molecule in vacuum, in its lowest form found. Molecules are chosen to fill series, and some have never been made.", "series": ["The ions of M(OH)4, in the gas", "The ions of MoX4, in the gas", "The ions of MoF₄₋ₙ(OH)ₙ, in the gas", "The ions of MoCl₄₋ₙ(OH)ₙ, in the gas", "The ions of Mo(OH)ₙ, in the gas"], "method": {"structure": "The lowest form found of the neutral, a triplet, from starts that the learned potential OrbMol-v2 proposed. It was relaxed in ωB97X-D3(BJ), in PySCF.", "cross_section": "The binary-encounter-Bethe (BEB) model of Kim and Rudd (Phys. Rev. A 50, 3954), a formula with no fitted constant, on the binding and kinetic energies of Hartree–Fock orbitals from PySCF 2.15.1. Those are in def2-TZVP. The level with the largest share (96%) of the orbital that ωB97X-D3(BJ)'s ion lacks is moved to ωB97M-V's vertical ionisation energy, as is any that lies above that, and the others keep Hartree–Fock's energies, which are often too deep. The rates depend strongly on those levels, so they're rougher than the peak. It's the total over all the ions that a collision gives, but leaves out excitation followed by autoionisation. Orbitals of like energies are listed together. Atoms beyond Ne have that basis uncontracted, and SBKJC core potentials, after Huo and Kim (Chem. Phys. Lett. 319, 576). Ionisation from those cores is left out.", "on_G₀W₀'s_levels": "The same sum, on ωB97X-D3(BJ)'s orbitals in that basis, with their binding energies from PySCF's G₀W₀ (density-fitted, by analytic continuation), and with no level moved. Each estimates a band of the photoelectron spectrum, without spin–orbit coupling, though beyond about 20 eV a real band often breaks up into satellites. Levels that DFT puts deeper than 40 eV only keep DFT's energies, and are marked so. A level's make-up is Löwdin's, in the free atoms' orbitals. Each spin has levels of its own, which only roughly stand for the ion's multiplets.", "dipole_and_polarisability": "ωB97M-V without its VV10 term, in PySCF, with all electrons in x2c-TZVPPall and diffuse functions. The polarisability is the electronic part alone, from the dipole in small static fields."}, "checks_against_measurements": ["On 1 measured peak cross section of a transition metal's compound, BEB on Hartree–Fock's levels is off by 0.30 Å² (2.0%), but that is too few to judge. BEB on G₀W₀'s levels is off by 9.7%.", "The rates, and the cross sections away from the peak, aren't checked.", "On 23 measured first photoelectron bands of transition metals' compounds (mostly closed shells), G₀W₀ is off by a mean of 0.25 eV (2.6%) and at most 0.7 eV, which passes the limit of 5% that was set beforehand. Their deeper levels aren't checked.", "On 16 measured polarisabilities (of hydrides, halides, three metallocenes and OsO4), ωB97M-V is off by a mean of 0.31 Å³ (3.6%), which passes the limit of 6% that was set beforehand, as do its trends. It had no case like this one, so this counts as unchecked."], "vertical_ionisation_energy_eV": {"ωB97M-V": 8.06, "PBE0-D3(BJ)": 7.94, "r²SCAN-D4": 7.62, "B2GP-PLYP-D3(BJ)": 7.76, "CCSD(T)": 7.89}, "Hartree–Fock_orbitals_[binding_eV,kinetic_eV,electrons]": [[10.8, 69.4, 1, "moved to the ionisation energy"], [11.3, 67.4, 1], [13.0, 59.6, 1], [13.5, 61.1, 5], [14.0, 57.8, 2], [14.3, 57.1, 2], [15.0, 57.7, 3], [15.2, 55.6, 1], [15.8, 54.8, 1], [16.2, 54.3, 1], [17.6, 53.9, 2], [18.5, 52.8, 4], [19.1, 51.1, 2], [35.2, 74.8, 6], [35.9, 73.2, 2], [50.1, 50.5, 1], [51.5, 50.2, 2], [55.0, 50.1, 3], [82.8, 33.2, 1], [85.9, 32.9, 1], [559.3, 794.4, 8]], "BEB_cross_section_Å²": {"10 eV": 0.125, "12 eV": 0.27, "15 eV": 0.805, "20 eV": 2.8, "30 eV": 6.27, "50 eV": 9.57, "70 eV": 10.8, "100 eV": 11.1, "200 eV": 9.64, "500 eV": 6.06, "1000 eV": 3.78}, "its_peak": {"eV": 96, "Å²": 11.1}, "BEB_rate_coefficient_for_Maxwellian_electrons_m³_per_s": {"kT = 2 eV": {"value": 1.9e-16, "with_the_methods'_highest_and_lowest_ionisation_energies": [1.9e-16, 2.3e-16]}, "kT = 3 eV": {"value": 1.5e-15, "with_the_methods'_highest_and_lowest_ionisation_energies": [1.5e-15, 1.6e-15]}, "kT = 5 eV": {"value": 1e-14, "with_the_methods'_highest_and_lowest_ionisation_energies": [1e-14, 1.1e-14]}, "kT = 10 eV": {"value": 6.2e-14, "with_the_methods'_highest_and_lowest_ionisation_energies": [6.2e-14, 6.3e-14]}}, "on_G₀W₀'s_levels": {"G₀W₀_levels_[binding_eV,kinetic_eV,electrons,make-up]": [[8.0, 68.1, 1, "63% Mo 4d, 30% O 2p"], [8.5, 65.3, 1, "72% Mo 4d"], [11.3, 62.2, 1, "95% O 2p"], [11.7, 63.2, 5, "97% O 2p"], [12.2, 58.1, 2, "94% O 2p"], [12.5, 57.6, 2, "90% O 2p"], [13.1, 59.3, 2, "82% O 2p"], [13.3, 55.6, 2, "75% O 2p, 22% Mo 4d"], [13.7, 54.8, 2, "66% O 2p, 31% Mo 4d"], [16.1, 56.0, 2, "72% O 2p"], [16.8, 54.5, 4, "70% O 2p"], [17.1, 53.4, 2, "64% O 2p"], [30.1, 75.4, 5, "75% O 2s"], [30.5, 74.5, 3, "74% O 2s"], [45.7, 50.1, 2, "96% Mo 4p", "DFT's"], [46.2, 49.9, 1, "96% Mo 4p", "DFT's"], [47.5, 50.0, 3, "97% Mo 4p", "DFT's"], [73.8, 33.2, 2, "97% Mo 4s", "DFT's"], [523.0, 793.9, 8, "100% O 1s", "DFT's"]], "BEB_cross_section_Å²": {"8 eV": 0.00147, "10 eV": 0.229, "12 eV": 0.54, "15 eV": 1.93, "20 eV": 4.68, "30 eV": 8.63, "50 eV": 12.3, "70 eV": 13.5, "100 eV": 13.7, "200 eV": 11.6, "500 eV": 7.15, "1000 eV": 4.43}, "its_peak": {"eV": 88, "Å²": 13.7}, "BEB_rate_coefficient_for_Maxwellian_electrons_m³_per_s": {"kT = 2 eV": 3.8e-16, "kT = 3 eV": 2.8e-15, "kT = 5 eV": 1.7e-14, "kT = 10 eV": 8.9e-14}, "agreement": "Its first level, at 7.98 eV, is 1% below ωB97M-V's vertical ionisation energy. Its peak is 23% above that on Hartree–Fock's levels, and its rate at kT = 3 eV is 89% above theirs."}, "in_ωB97M-V": {"dipole_moment_D": 2.26, "mean_polarisability_Å³": 8.71}, "atoms_in_ωB97X-D3(BJ)_Å": "Mo 0.000 0.000 0.000; O -1.521 -0.602 0.936; H -1.972 0.032 1.506; O -0.147 0.378 -1.844; H -0.270 1.280 -2.157; O -0.116 1.775 0.764; H 0.556 2.413 0.509; O 1.709 -0.552 0.580; H 2.248 0.006 1.149", "run_times": ["ωB97X-D3(BJ) relaxations of a neutral species, with its vibrations, and its single points in four functionals and with spin–orbit coupling, and its ions at that structure, its Hartree–Fock orbitals and its dipole in small fields, in PySCF (9 atoms): 1,797 s on 4 vCPUs (AMD EPYC).", "ωB97X-D3(BJ) single points of a neutral and its cation, with the neutral's Hartree–Fock orbitals and G0W0 levels, in PySCF (9 atoms): 120 s on 4 vCPUs (Intel Xeon)."]}